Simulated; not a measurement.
{"subject": "A step of wet etching: the Si–N bond of Si(CH₃)(NH₂)₂–NHSiH₃, attacked in water by HO₂⁻, keeping its O–O bond, with 3 further water molecules", "context": "The cluster is a free molecule that stands for one site of SiCN, with no lattice to hold it. The etchant is met in the SC-1 clean. Clusters and etchants are crossed systematically, so this needn't be a workable etch, and one step's rate isn't a film's etch rate.", "cluster_smiles": "C[Si:1](N)(N)[NH:2][SiH3]", "etchant_smiles": "[O-:3]O", "numbered_atoms": "1 is the centre, 2 leaves it, and 3 or an atom like it attacks. Protons on N, O, S and halogens are free to move, so the names are of the starting forms.", "total_charge": -1, "method": {"search": "A learned potential (OrbMol-v2), with a correction for the solvent that we fitted to DFT, searched at random for the complexes, intermediates and saddles, with protons passing directly or by way of the other molecules. It kept only paths on which the named etchant breaks the named bond, though a water may bind the centre too, and which leave the cluster's other bonds whole. So an attack by another of the molecules, on another bond or on a capping group may be faster. Most of that search ran on a quicker network that we taught to copy the potential, which then refined the lowest. All structures are closed shells, so no path by way of radicals, or of the solid's own electrons and holes, was searched.", "structures_and_vibrations": "B3LYP-D4 in PySCF, in a C-PCM continuum of water with SMD's radii (but at least 2 Å for metals), then converged the lowest candidates, followed each saddle downhill to both its ends by relaxations in short steps, and gave the vibrations, by differences of its forces. Its basis is def2-SVP on H to F, and def2-TZVP on heavier atoms without the main groups' f functions, with diffuse functions on N, chalcogens and halogens. Every structure, vibration and energy here is from DFT or beyond. ", "energies": "Final energies are single points by PySCF, in the def2-TZVPD basis with density fitting, in SMD's continuum of water at 25 °C, with SMD18's radii for Br and I and at least 2 Å for each metal. Elements past Kr have def2's scalar-relativistic core potentials, and there is no other relativity, no spin–orbit coupling and no counterpoise correction. The second continuum is C-PCM, with 1.2 times the van der Waals radii (1.32 Å for H, and at least 2.4 Å for metals) and no surface tensions. The values in a vacuum are on the same structures. There most ions with two or more negative charges don't bind their last electrons, which only the basis holds in. CCSD(T) is a composite estimate of its basis limit in a vacuum, with ωB97M-V's solvation energy added: Hartree–Fock in quadruple zeta, MP2's correlation extrapolated from triple and quadruple zeta (both by PySCF), and Psi4's DLPNO-CCSD(T) less its local MP2 in triple zeta, with its normal cut-offs, but for a tight one on pairs and looser ones on triples. The bases are jun-cc-pV(n+d)Z for H, B to F and Al to Cl, cc-pwCVnZ for the d block, and aug-cc-pwCVnZ less its highest diffuse shell for the heavier p block, with core potentials from Cu on. The d block's outer cores and the heavier p block's d shells are correlated, and other cores are frozen. On 14 small reactions of ours, the local approximation was 0.014 eV (0.6% of their mean size) from canonical CCSD(T) on average, and at most 0.04 eV (3%), and bound every complex a little too weakly.", "charges_and_bond_orders": "Charges, Wiberg's bond orders (both in intrinsic atomic orbitals) and frontier levels are ωB97M-V's in SMD. Atoms are numbered by their lines in that point's own structure, and angles are in degrees.", "free_energies": "A free energy adds to each method's energy the zero-point and thermal terms of a rigid rotor and harmonic oscillator, with Grimme's free-rotor entropy for soft modes, at 1 mol/L. Each state is the lowest arrangement that was found for it, with no symmetry number or entropy of conformers, so values are for one bond. Changes of conformer and of hydrogen bonds, the moves of protons away from an intermediate's centre or within the reactants' and products' complexes, and a metal's uptake of water are all taken to be fast.", "barriers_and_rates": "The barrier is the largest rise in free energy along the path, from the separate reactants, their complex, or any intermediate that is reached before that rise's top. B3LYP-D4, with estimated thermal terms, judges which minima off the path are so reached. But where such a minimum seemed deep enough to raise the barrier, and its way in lay within about 30 kJ/mol of that top, ωB97M-V at 25 °C settles it for all methods. Every method's barrier is along the path that is lowest by ωB97M-V, which needn't be its own lowest. Rates are Eyring's, with no tunnelling or recrossing. The continuum is that of pure water at 25 °C at every temperature, which is a rough stand-in for a hot or concentrated bath, and its own entropy is counted in the energy. Bringing molecules together costs a gas's entropy here, so a barrier from the separate reactants probably grows too fast with temperature, by roughly 15 kJ/mol in 100 K, and these rates give no reliable activation energy."}, "known_errors": "These calculations missed their check against measurements, in every method. On 31 measured rates of molecules in water, ωB97M-V's barriers are 13 kJ/mol (17%) off on average, which is over a hundredfold in rate. It orders 49 of 53 clearly different pairs of molecules' rates rightly, but its differences are about as far off as the measured ones are large. Against 19 etch rates of Si, Ge and their compounds, each taken as one site's barrier, it's 27 kJ/mol (30%) off, and orders only 16 of 21 clear pairs rightly, so it doesn't predict selectivities. Its 22 activation energies are 30 kJ/mol (51%) too low on average. No molecule tested an oxidation, fluoride's attack on Si, or any bond of Si or Ge but Si–O, and nothing tested HfO₂, ZrO₂, a low-k film or any III–V compound but AlN. For Si–N bonds, ωB97M-V's barriers are 38 kJ/mol (40%) too low on average against six etch rates of silicon nitride, and they wrongly make it faster than silica in dilute HF. In our own tests, three new searches in place of the one, with an earlier and less thorough way of following them up, moved 102 barriers by 4 kJ/mol (6%) on average, 13 of them by over 10, and by at most 26. Converging and vibrating the structures again in a triple-zeta basis on every atom moved 21 smaller cases' barriers by 1.2 kJ/mol (1.4%) on average, and by at most 4. The forces leave out the grid's response. Adding it, on a finer grid, moved 34 structures' free energies by 0.3 kJ/mol on average (0.4% of a typical barrier), and by at most 3.", "separate_reactants": {"about": "The zero of every level is the cluster alone at 1 mol/L, and the etchant together with its waters at 1 mol/L, each in the continuum. The etchant's waters are arranged as in a further search, for forms with fewer hydrogen bonds, whose softer vibrations lower the free energy. ", "cluster": {"centre": "Si2", "centre's_charge": 1.68, "centre's_neighbours": [{"atoms": "Si2–N5", "group": "NH(Si), which leaves", "length_ang": 1.739, "bond_order": 0.75, "charge": -1.2, "hydrogen_bonds_accepted": 0}, {"atoms": "Si2–C1", "group": "CH₃", "length_ang": 1.864, "bond_order": 0.79, "charge": -0.93, "angle_from_the_leaving_atom": 107}, {"atoms": "Si2–N3", "group": "NH₂", "length_ang": 1.724, "bond_order": 0.81, "charge": -1.04, "hydrogen_bonds_accepted": 0, "angle_from_the_leaving_atom": 103}, {"atoms": "Si2–N4", "group": "NH₂", "length_ang": 1.727, "bond_order": 0.82, "charge": -1.05, "hydrogen_bonds_accepted": 0, "angle_from_the_leaving_atom": 118}], "highest_filled_eV": -9.227, "lowest_empty_eV": 0.889}, "etchant_with_its_waters": {"molecules": "HO₂⁻ + 3 H₂O", "highest_filled_eV": -8.871, "imaginary_modes_counted_as_real_per_cm": ["54i"]}}, "mechanism": "associative: the centre takes a new group, and the bond breaks afterwards", "lowest_path_found": [{"point": "the reactants' complex", "molecules": "Si₂CH₁₁N₃ + HO₂⁻ + 3 H₂O", "free_energy_at_25_C_kJ_per_mol": {"ωB97M-V": 27.1, "PBE0-D3(BJ)": 20.9, "r²SCAN-D4": 18.1, "LC-ωPBE-D3(BJ)": 28.1, "ωB97M-V in C-PCM": 32.2}, "energy_without_thermal_terms_by_ωB97M-V_kJ_per_mol": -45.2, "centre": "Si2", "centre's_charge": 1.69, "centre's_neighbours": [{"atoms": "Si2–N5", "group": "NH(Si), which leaves", "length_ang": 1.719, "bond_order": 0.8, "charge": -1.19, "hydrogen_bonds_accepted": 0}, {"atoms": "Si2–C1", "group": "CH₃", "length_ang": 1.861, "bond_order": 0.8, "charge": -0.92, "angle_from_the_leaving_atom": 109}, {"atoms": "Si2–N3", "group": "NH₂", "length_ang": 1.747, "bond_order": 0.76, "charge": -1.01, "hydrogen_bonds_accepted": 1, "angle_from_the_leaving_atom": 108}, {"atoms": "Si2–N4", "group": "NH₂", "length_ang": 1.744, "bond_order": 0.76, "charge": -1.02, "hydrogen_bonds_accepted": 1, "angle_from_the_leaving_atom": 109}]}, {"point": "saddle 1", "what": "Between the two ends of its descents, Si2–O7 forms.", "unstable_mode_per_cm": "101i", "that_mode_mostly_changes": ["Si2–O7"], "free_energy_at_25_C_kJ_per_mol": {"ωB97M-V": 54.8, "PBE0-D3(BJ)": 57.1, "r²SCAN-D4": 50.3, "LC-ωPBE-D3(BJ)": 59.4, "ωB97M-V in C-PCM": 58.6}, "energy_without_thermal_terms_by_ωB97M-V_kJ_per_mol": -26.0, "centre": "Si2", "centre's_charge": 1.63, "centre's_neighbours": [{"atoms": "Si2–N5", "group": "NH(Si), which leaves", "length_ang": 1.745, "bond_order": 0.76, "charge": -1.17, "hydrogen_bonds_accepted": 0}, {"atoms": "Si2–C1", "group": "CH₃", "length_ang": 1.9, "bond_order": 0.75, "charge": -0.92, "angle_from_the_leaving_atom": 101}, {"atoms": "Si2–N3", "group": "NH₂", "length_ang": 1.764, "bond_order": 0.73, "charge": -0.99, "hydrogen_bonds_accepted": 1, "angle_from_the_leaving_atom": 117}, {"atoms": "Si2–N4", "group": "NH₂", "length_ang": 1.762, "bond_order": 0.75, "charge": -1.01, "hydrogen_bonds_accepted": 1, "angle_from_the_leaving_atom": 118}, {"atoms": "Si2–O7", "group": "O(O)", "length_ang": 2.284, "bond_order": 0.21, "charge": -0.54, "hydrogen_bonds_accepted": 2, "angle_from_the_leaving_atom": 79}]}, {"point": "intermediate 1", "what": "an adduct", "molecules": "Si₂CH₁₂N₃O₂⁻ + 3 H₂O", "free_energy_at_25_C_kJ_per_mol": {"ωB97M-V": 52.5, "PBE0-D3(BJ)": 54.4, "r²SCAN-D4": 47.0, "LC-ωPBE-D3(BJ)": 59.6, "ωB97M-V in C-PCM": 52.9}, "energy_without_thermal_terms_by_ωB97M-V_kJ_per_mol": -30.2, "centre": "Si2", "centre's_charge": 1.63, "centre's_neighbours": [{"atoms": "Si2–N5", "group": "NH(Si), which leaves", "length_ang": 1.759, "bond_order": 0.73, "charge": -1.17, "hydrogen_bonds_accepted": 0}, {"atoms": "Si2–C1", "group": "CH₃", "length_ang": 1.892, "bond_order": 0.76, "charge": -0.91, "angle_from_the_leaving_atom": 115}, {"atoms": "Si2–N3", "group": "NH₂", "length_ang": 1.764, "bond_order": 0.75, "charge": -0.99, "hydrogen_bonds_accepted": 1, "angle_from_the_leaving_atom": 124}, {"atoms": "Si2–N4", "group": "NH₂", "length_ang": 1.845, "bond_order": 0.61, "charge": -0.99, "hydrogen_bonds_accepted": 1, "angle_from_the_leaving_atom": 94}, {"atoms": "Si2–O7", "group": "O(O)", "length_ang": 2.017, "bond_order": 0.34, "charge": -0.53, "hydrogen_bonds_accepted": 1, "angle_from_the_leaving_atom": 86}]}, {"point": "saddle 2", "what": "Between the two ends of its descents, H27 moves from O10 to N5.", "unstable_mode_per_cm": "1052i", "that_mode_mostly_changes": ["O10–H27", "N5–H27"], "free_energy_at_25_C_kJ_per_mol": {"ωB97M-V": 80.1, "PBE0-D3(BJ)": 75.2, "r²SCAN-D4": 65.7, "LC-ωPBE-D3(BJ)": 80.8, "ωB97M-V in C-PCM": 85.2}, "energy_without_thermal_terms_by_ωB97M-V_kJ_per_mol": 2.8, "centre": "Si2", "centre's_charge": 1.63, "centre's_neighbours": [{"atoms": "Si2–N5", "group": "NH₂(Si), which leaves", "length_ang": 1.983, "bond_order": 0.45, "charge": -1.05, "hydrogen_bonds_accepted": 0}, {"atoms": "Si2–C1", "group": "CH₃", "length_ang": 1.888, "bond_order": 0.77, "charge": -0.91, "angle_from_the_leaving_atom": 94}, {"atoms": "Si2–N3", "group": "NH₂", "length_ang": 1.759, "bond_order": 0.76, "charge": -1.02, "hydrogen_bonds_accepted": 0, "angle_from_the_leaving_atom": 90}, {"atoms": "Si2–N4", "group": "NH₂", "length_ang": 1.762, "bond_order": 0.75, "charge": -1.0, "hydrogen_bonds_accepted": 1, "angle_from_the_leaving_atom": 89}, {"atoms": "Si2–O7", "group": "O(O)", "length_ang": 1.859, "bond_order": 0.47, "charge": -0.6, "hydrogen_bonds_accepted": 0, "angle_from_the_leaving_atom": 178}], "other_changing_bonds": [{"atoms": "N5–H27", "length_ang": 1.271, "bond_order": 0.46}, {"atoms": "O10–H27", "length_ang": 1.256, "bond_order": 0.4}]}, {"point": "intermediate 2", "what": "an adduct", "molecules": "Si₂CH₁₃N₃O₂ + OH⁻ + 2 H₂O", "free_energy_at_25_C_kJ_per_mol": {"ωB97M-V": 76.1, "PBE0-D3(BJ)": 75.7, "r²SCAN-D4": 68.3, "LC-ωPBE-D3(BJ)": 78.8, "ωB97M-V in C-PCM": 82.2}, "energy_without_thermal_terms_by_ωB97M-V_kJ_per_mol": -8.9, "centre": "Si2", "centre's_charge": 1.64, "centre's_neighbours": [{"atoms": "Si2–N5", "group": "NH₂(Si), which leaves", "length_ang": 2.111, "bond_order": 0.35, "charge": -0.97, "hydrogen_bonds_accepted": 0}, {"atoms": "Si2–C1", "group": "CH₃", "length_ang": 1.88, "bond_order": 0.78, "charge": -0.91, "angle_from_the_leaving_atom": 90}, {"atoms": "Si2–N3", "group": "NH₂", "length_ang": 1.749, "bond_order": 0.77, "charge": -1.03, "hydrogen_bonds_accepted": 0, "angle_from_the_leaving_atom": 89}, {"atoms": "Si2–N4", "group": "NH₂", "length_ang": 1.751, "bond_order": 0.77, "charge": -1.0, "hydrogen_bonds_accepted": 1, "angle_from_the_leaving_atom": 87}, {"atoms": "Si2–O7", "group": "O(O)", "length_ang": 1.813, "bond_order": 0.52, "charge": -0.59, "hydrogen_bonds_accepted": 0, "angle_from_the_leaving_atom": 179}]}, {"point": "saddle 3", "what": "Between the two ends of its descents, Si2–N5 breaks.", "unstable_mode_per_cm": "90i", "that_mode_mostly_changes": ["Si2–N5"], "free_energy_at_25_C_kJ_per_mol": {"ωB97M-V": 74.2, "PBE0-D3(BJ)": 79.0, "r²SCAN-D4": 71.8, "LC-ωPBE-D3(BJ)": 81.3, "ωB97M-V in C-PCM": 78.6}, "energy_without_thermal_terms_by_ωB97M-V_kJ_per_mol": -2.6, "note": "By ωB97M-V, with the thermal terms, it lies under a neighbouring minimum, and so is no barrier from that side.", "centre": "Si2", "centre's_charge": 1.68, "centre's_neighbours": [{"atoms": "Si2–N5", "group": "NH₂(Si), which leaves", "length_ang": 2.549, "bond_order": 0.17, "charge": -1.0, "hydrogen_bonds_accepted": 0}, {"atoms": "Si2–C1", "group": "CH₃", "length_ang": 1.869, "bond_order": 0.79, "charge": -0.91, "angle_from_the_leaving_atom": 83}, {"atoms": "Si2–N3", "group": "NH₂", "length_ang": 1.716, "bond_order": 0.84, "charge": -1.04, "hydrogen_bonds_accepted": 0, "angle_from_the_leaving_atom": 82}, {"atoms": "Si2–N4", "group": "NH₂", "length_ang": 1.746, "bond_order": 0.75, "charge": -1.01, "hydrogen_bonds_accepted": 1, "angle_from_the_leaving_atom": 81}, {"atoms": "Si2–O7", "group": "O(O)", "length_ang": 1.757, "bond_order": 0.58, "charge": -0.56, "hydrogen_bonds_accepted": 0, "angle_from_the_leaving_atom": 173}]}, {"point": "the products' complex", "molecules": "SiCH₁₀N₂O₃ + SiH₅N + OH⁻ + H₂O", "free_energy_at_25_C_kJ_per_mol": {"ωB97M-V": -1.3, "PBE0-D3(BJ)": 1.7, "r²SCAN-D4": -12.4, "LC-ωPBE-D3(BJ)": 5.5, "ωB97M-V in C-PCM": 1.9}, "energy_without_thermal_terms_by_ωB97M-V_kJ_per_mol": -86.5, "centre": "Si2", "centre's_charge": 1.69, "centre's_neighbours": [{"atoms": "Si2–N5", "group": "NH₂(Si), which leaves", "length_ang": 3.996, "bond_order": 0, "charge": -1.02, "hydrogen_bonds_accepted": 1}, {"atoms": "Si2–C1", "group": "CH₃", "length_ang": 1.884, "bond_order": 0.76, "charge": -0.91}, {"atoms": "Si2–N3", "group": "NH₃", "length_ang": 2.102, "bond_order": 0.34, "charge": -0.77, "hydrogen_bonds_accepted": 0}, {"atoms": "Si2–N4", "group": "NH₂", "length_ang": 1.732, "bond_order": 0.81, "charge": -1.04, "hydrogen_bonds_accepted": 0}, {"atoms": "Si2–O7", "group": "O(O)", "length_ang": 1.788, "bond_order": 0.55, "charge": -0.6, "hydrogen_bonds_accepted": 0}, {"atoms": "Si2–O10", "group": "OH", "length_ang": 1.678, "bond_order": 0.71, "charge": -0.94, "hydrogen_bonds_accepted": 1}]}], "barrier": {"at_25_C_kJ_per_mol": {"ωB97M-V": 80.1, "PBE0-D3(BJ)": 79.0, "r²SCAN-D4": 71.8, "LC-ωPBE-D3(BJ)": 81.3, "ωB97M-V in C-PCM": 85.2}, "range_over_the_methods_kJ_per_mol": 13.4, "that_range_as_percent_of_ωB97M-V's_barrier": 17, "by_ωB97M-V_it_runs": "from the separate reactants to saddle 2", "its_parts_by_ωB97M-V_kJ_per_mol": {"energy_in_a_vacuum": -23.6, "the_continuum": 26.4, "zero_point_energy": 11.1, "thermal_enthalpy": -8.6, "minus_T_times_entropy": 74.9}, "the_same_rise_by_the_structures'_B3LYP-D4_kJ_per_mol": 92.1}, "rates": [{"celsius": 25, "barrier_by_ωB97M-V_kJ_per_mol": 80.1, "log10_of_the_rate_per_second_with_1_mol_per_L_of_etchant": {"ωB97M-V": -1.2, "PBE0-D3(BJ)": -1.1, "r²SCAN-D4": 0.2, "LC-ωPBE-D3(BJ)": -1.4, "ωB97M-V in C-PCM": -2.1}, "log10_of_the_dilute_rate_constant_from_the_separate_reactants_by_ωB97M-V_L_per_mol_s": -1.2}, {"celsius": 80, "barrier_by_ωB97M-V_kJ_per_mol": 93.2, "log10_of_the_rate_per_second_with_1_mol_per_L_of_etchant": {"ωB97M-V": -0.9, "PBE0-D3(BJ)": -0.6, "r²SCAN-D4": 0.5, "LC-ωPBE-D3(BJ)": -1.0, "ωB97M-V in C-PCM": -1.7}}], "another_path": {"mechanism": "associative: the centre takes a new group, and the bond breaks afterwards", "points": ["the reactants' complex", "saddle 1", "intermediate 1", {"point": "saddle 4", "what": "Between the two ends of its descents, Si2–N5 breaks and H23 moves from O8 to N5.", "unstable_mode_per_cm": "895i", "that_mode_mostly_changes": ["O8–H23", "N5–H23"], "free_energy_at_25_C_kJ_per_mol": {"ωB97M-V": 82.4, "PBE0-D3(BJ)": 71.3, "r²SCAN-D4": 61.0, "LC-ωPBE-D3(BJ)": 82.6, "ωB97M-V in C-PCM": 84.8}, "energy_without_thermal_terms_by_ωB97M-V_kJ_per_mol": -0.4, "centre": "Si2", "centre's_charge": 1.63, "centre's_neighbours": [{"atoms": "Si2–N5", "group": "NH₂(Si), which leaves", "length_ang": 2.033, "bond_order": 0.42, "charge": -1.07, "hydrogen_bonds_accepted": 0}, {"atoms": "Si2–C1", "group": "CH₃", "length_ang": 1.888, "bond_order": 0.76, "charge": -0.91, "angle_from_the_leaving_atom": 92}, {"atoms": "Si2–N3", "group": "NH₂", "length_ang": 1.766, "bond_order": 0.74, "charge": -1.0, "hydrogen_bonds_accepted": 1, "angle_from_the_leaving_atom": 86}, {"atoms": "Si2–N4", "group": "NH₂", "length_ang": 1.846, "bond_order": 0.61, "charge": -0.98, "hydrogen_bonds_accepted": 1, "angle_from_the_leaving_atom": 165}, {"atoms": "Si2–O7", "group": "O(O)", "length_ang": 1.747, "bond_order": 0.65, "charge": -0.59, "hydrogen_bonds_accepted": 0, "angle_from_the_leaving_atom": 85}], "other_changing_bonds": [{"atoms": "N5–H23", "length_ang": 1.265, "bond_order": 0.44}, {"atoms": "O8–H23", "length_ang": 1.215, "bond_order": 0.41}]}, "the products' complex"], "barrier_at_25_C_kJ_per_mol": {"ωB97M-V": 82.4, "PBE0-D3(BJ)": 71.3, "r²SCAN-D4": 61.0, "LC-ωPBE-D3(BJ)": 82.6, "ωB97M-V in C-PCM": 84.8}}, "net_reaction": {"about": "That bond's reaction with the neutral reagent, between separate molecules in the continuum with no explicit water, each at 1 mol/L but for water, which is pure. Against eight measured equilibria, ωB97M-V's net reactions are 28 kJ/mol (109%) too favourable for the four in which HF replaces a borate's OH, and 6 (47%) off on average for the rest.", "smiles": "C[Si](N)(N)N[SiH3] + OO >> C[Si](N)(N)OO + N[SiH3]", "free_energy_at_25_C_kJ_per_mol": {"ωB97M-V": -28.3, "PBE0-D3(BJ)": -23.7, "r²SCAN-D4": -33.0, "LC-ωPBE-D3(BJ)": -22.3, "CCSD(T)": -26.8, "ωB97M-V in C-PCM": -31.0}, "energy_without_thermal_terms_by_ωB97M-V_kJ_per_mol": -21.4}, "other_saddles_or_held_points": {"about": "These are the structures' own B3LYP-D4 energies, with no thermal terms, above the reactants' complex. None is on the paths above.", "list": [{"between": ["intermediate 1", "an adduct"], "is_a_saddle": true, "energy_kJ_per_mol": 44.5, "changing_bonds_ang": ["N–H 1.31", "O–H 1.21"]}, {"between": ["an adduct", "an adduct"], "is_a_saddle": true, "energy_kJ_per_mol": 51.9, "changing_bonds_ang": ["N–H 1.39", "O–H 1.15"]}, {"between": ["an adduct", "an adduct"], "is_a_saddle": true, "energy_kJ_per_mol": 55.9, "changing_bonds_ang": ["N–H 1.20", "O–H 1.35"]}, {"between": ["an adduct", "an adduct"], "is_a_saddle": true, "energy_kJ_per_mol": 56.0, "changing_bonds_ang": ["N–H 1.22", "O–H 1.29"]}, {"between": ["an adduct", "an adduct"], "is_a_saddle": true, "energy_kJ_per_mol": 56.8, "changing_bonds_ang": ["N–H 1.36", "O–H 1.16"]}, {"between": ["the products' complex", "an adduct"], "is_a_saddle": true, "energy_kJ_per_mol": 60.7, "changing_bonds_ang": ["Si–N 2.44", "N–H 1.08"]}, {"between": ["the products' complex", "an adduct"], "is_a_saddle": true, "energy_kJ_per_mol": 62.8, "changing_bonds_ang": ["Si–N 2.97"]}, {"between": ["the reactants' complex", "an adduct"], "is_a_saddle": true, "energy_kJ_per_mol": 65.8, "changing_bonds_ang": ["Si–O 2.39", "O–H 1.10", "O–H 1.36"]}, {"between": ["an adduct", "an adduct"], "is_a_saddle": true, "energy_kJ_per_mol": 68.7, "changing_bonds_ang": ["Si–O 2.59"]}]}, "starts_in_the_search": 9198, "series": ["Si–NHSiH₃, with NH₂ or CH₃ on the centre, in which what changes is the number of CH₃ groups on the centre", "Si(CH₃)(NH₂)₂–NHSiH₃ with each etchant"], "structures_ang": {"the separate cluster": ["C -0.803 -0.212 -2.099", "Si 0.226 -0.008 -0.558", "N 0.788 1.567 -0.137", "N 1.670 -0.920 -0.812", "N -0.777 -0.439 0.795", "Si -0.579 0.009 2.448", "H -1.707 0.415 -2.049", "H -0.234 0.074 -2.998", "H -1.126 -1.260 -2.221", "H 0.125 2.284 0.151", "H 1.556 1.983 -0.659", "H 1.611 -1.806 -1.311", "H 2.357 -0.991 -0.062", "H -1.529 -1.103 0.607", "H 0.823 -0.178 2.911", "H -0.931 1.430 2.718", "H -1.470 -0.845 3.276"], "the reactants' complex": ["C -3.231 -0.877 -0.037", "Si -1.633 0.012 -0.387", "N -0.876 -0.509 -1.872", "N -1.815 1.731 -0.622", "N -0.533 -0.264 0.905", "Si -0.700 -0.984 2.456", "O 2.101 0.367 -0.312", "O 1.927 -0.341 -1.584", "O 2.805 -1.581 1.309", "O 0.891 2.706 -0.829", "O 4.520 1.373 -0.524", "H -3.700 -0.513 0.892", "H -3.072 -1.964 0.063", "H -3.942 -0.710 -0.863", "H -0.969 -1.502 -2.093", "H -1.117 0.022 -2.710", "H -2.355 2.026 -1.437", "H -2.161 2.247 0.189", "H 0.437 -0.021 0.639", "H -2.101 -0.846 2.927", "H 0.202 -0.318 3.432", "H -0.368 -2.438 2.484", "H 0.934 -0.379 -1.686", "H 2.197 -2.312 1.127", "H 2.519 -0.842 0.685", "H 1.378 1.859 -0.626", "H -0.059 2.436 -0.791", "H 5.124 0.652 -0.291", "H 3.598 0.970 -0.444"], "saddle 1": ["C 2.382 0.806 0.199", "Si 0.507 0.696 -0.093", "N -0.022 1.031 1.555", "N 0.250 1.987 -1.264", "N 0.347 -0.951 -0.648", "Si 1.473 -2.245 -0.551", "O -1.749 0.556 -0.421", "O -2.290 1.903 -0.273", "O -2.778 -1.155 1.354", "O -0.363 -1.335 2.916", "O -2.232 0.031 -2.952", "H 2.729 0.120 0.991", "H 2.956 0.583 -0.715", "H 2.657 1.827 0.516", "H -0.961 1.413 1.659", "H -0.162 -0.479 2.421", "H -0.198 1.726 -2.142", "H 1.070 2.555 -1.476", "H -0.594 -1.249 -0.901", "H 1.909 -2.551 0.843", "H 2.716 -1.996 -1.328", "H 0.819 -3.464 -1.096", "H 0.625 1.607 2.093", "H -2.010 -1.339 1.933", "H -2.424 -0.483 0.702", "H -2.037 0.223 -1.980", "H -1.508 2.418 -0.595", "H 0.272 -1.979 2.568", "H -1.382 -0.256 -3.317"], "intermediate 1": ["C 1.014 1.568 0.495", "Si -0.029 -0.009 0.435", "N -1.671 0.074 -0.204", "N -0.635 0.001 2.178", "N 0.873 -1.505 0.632", "Si 2.196 -2.038 -0.317", "O 0.573 -0.066 -1.488", "O -0.176 -0.958 -2.366", "O -1.989 -2.280 2.708", "O -2.071 2.651 -1.258", "O 0.234 2.184 -2.855", "H 1.624 1.559 1.414", "H 1.694 1.714 -0.358", "H 0.352 2.448 0.551", "H 0.378 -1.761 -2.370", "H -1.808 -0.372 -1.109", "H -1.263 0.786 2.370", "H 0.125 0.089 2.856", "H 0.748 -1.987 1.521", "H 1.825 -2.569 -1.664", "H 2.828 -3.184 0.399", "H 3.261 -1.023 -0.537", "H -2.407 -0.234 0.429", "H -2.284 -2.219 3.628", "H -1.483 -1.408 2.536", "H -1.298 2.645 -1.862", "H -1.986 1.767 -0.804", "H 0.967 2.777 -2.637", "H 0.409 1.352 -2.323"], "saddle 2": ["C -0.681 -1.963 -1.835", "Si -0.816 -0.312 -0.930", "N -1.351 -0.203 0.742", "N -0.502 1.186 -1.803", "N 1.076 -0.321 -0.335", "Si 1.770 -1.749 0.413", "O -2.606 -0.258 -1.427", "O -3.306 0.873 -0.812", "O 0.646 0.448 3.599", "O 1.419 1.560 1.317", "O -0.379 3.240 0.164", "H 0.218 -1.981 -2.472", "H -0.591 -2.796 -1.117", "H -1.555 -2.173 -2.470", "H -0.689 -0.100 1.506", "H -2.105 -0.825 1.029", "H -1.170 1.418 -2.536", "H 0.441 1.375 -2.137", "H 1.662 -0.074 -1.141", "H 2.168 -2.760 -0.598", "H 2.983 -1.377 1.187", "H 0.788 -2.352 1.343", "H -2.844 0.912 0.059", "H 0.984 0.867 2.751", "H 1.066 -0.423 3.631", "H 2.355 1.809 1.293", "H 1.262 0.641 0.475", "H 0.310 2.744 0.678", "H -0.553 2.597 -0.571"], "intermediate 2": ["C -0.680 -1.966 -1.824", "Si -0.910 -0.316 -0.952", "N -1.372 -0.196 0.731", "N -0.526 1.176 -1.784", "N 1.110 -0.344 -0.339", "Si 1.743 -1.792 0.476", "O -2.655 -0.278 -1.442", "O -3.362 0.847 -0.829", "O 0.579 0.268 3.301", "O 1.491 1.774 1.427", "O -0.329 3.246 0.209", "H 0.238 -1.966 -2.434", "H -0.599 -2.791 -1.097", "H -1.528 -2.198 -2.486", "H -0.694 -0.065 1.478", "H -2.092 -0.846 1.045", "H -1.188 1.455 -2.506", "H 0.421 1.344 -2.114", "H 1.677 -0.170 -1.176", "H 2.216 -2.735 -0.562", "H 2.875 -1.414 1.355", "H 0.676 -2.416 1.284", "H -2.918 0.882 0.052", "H 1.005 0.876 2.593", "H 1.283 -0.335 3.578", "H 2.398 2.096 1.523", "H 1.272 0.499 0.286", "H 0.395 2.766 0.718", "H -0.523 2.599 -0.512"], "saddle 3": ["C -0.620 -1.865 -1.674", "Si -1.118 -0.259 -0.858", "N -1.419 -0.269 0.832", "N -0.582 1.197 -1.658", "N 1.305 -0.251 -0.068", "Si 1.920 -1.699 0.692", "O -2.834 -0.137 -1.217", "O -3.074 -0.087 -2.644", "O 0.462 0.274 3.374", "O 1.434 2.006 1.757", "O -0.348 3.286 0.295", "H 0.316 -1.766 -2.242", "H -0.484 -2.660 -0.924", "H -1.404 -2.202 -2.372", "H -0.700 -0.130 1.537", "H -2.316 0.084 1.159", "H -1.212 1.525 -2.391", "H 0.369 1.224 -2.019", "H 1.813 -0.040 -0.930", "H 2.373 -2.626 -0.373", "H 3.067 -1.424 1.600", "H 0.860 -2.357 1.491", "H -3.400 -0.985 -2.833", "H 0.910 0.977 2.769", "H 1.178 -0.304 3.671", "H 2.266 2.433 2.004", "H 1.374 0.592 0.540", "H 0.355 2.863 0.881", "H -0.494 2.598 -0.400"], "the products' complex": ["C 1.071 -1.581 1.040", "Si 0.552 0.192 1.409", "N -1.070 -0.629 2.463", "N 0.999 0.942 2.905", "N -1.408 -0.931 -1.886", "Si -0.276 -2.114 -2.442", "O 1.959 0.816 0.499", "O 2.074 2.273 0.492", "O 0.234 2.732 -1.222", "O -0.644 0.859 0.441", "O -0.832 1.521 -3.332", "H 0.239 -2.155 0.602", "H 1.927 -1.645 0.352", "H 1.352 -2.088 1.978", "H -0.787 -1.235 3.238", "H -1.653 -1.194 1.841", "H 1.697 1.680 2.878", "H 0.339 1.100 3.662", "H -1.206 -0.448 -1.001", "H -0.618 -2.459 -3.846", "H 1.076 -1.511 -2.387", "H -0.244 -3.389 -1.671", "H -2.399 -1.173 -1.924", "H -1.681 0.094 2.854", "H -0.338 1.562 -0.212", "H 1.376 2.537 -0.221", "H -0.424 2.019 -2.559", "H -1.096 0.662 -2.930", "H -0.221 3.562 -1.021"], "saddle 4": ["C 1.555 1.938 -0.581", "Si 0.334 0.501 -0.487", "N 0.862 -1.142 -0.863", "N -0.518 0.636 -2.119", "N 0.842 0.085 1.437", "Si 2.300 0.545 2.258", "O -1.222 0.951 0.167", "O -1.310 1.156 1.612", "O -2.499 -1.292 2.010", "O -1.516 -2.587 -0.292", "O -2.599 -1.057 -2.347", "H 1.335 2.688 0.196", "H 1.516 2.447 -1.556", "H 2.594 1.603 -0.426", "H 1.648 -1.532 -0.347", "H 0.945 -1.395 -1.847", "H -0.894 1.571 -2.284", "H 0.124 0.459 -2.897", "H 0.641 -0.906 1.607", "H 3.532 0.197 1.499", "H 2.303 2.008 2.499", "H 2.384 -0.149 3.573", "H -0.213 0.673 1.813", "H -2.119 -0.382 1.928", "H -2.159 -1.765 1.216", "H -2.041 -2.145 -1.001", "H -0.624 -2.162 -0.414", "H -3.383 -0.552 -2.083", "H -1.816 -0.392 -2.269"]}, "run_times": ["search by a learned potential (OrbMol-v2) plus a model of solvation (29 atoms): 807 s on 32 vCPUs (AMD EPYC).", "convergence of saddles, with the descents to their ends, by B3LYP-D4 in C-PCM water, in PySCF, 13 runs (29 atoms): 346 to 1,491 s each on 8 vCPUs (AMD EPYC, Intel Xeon).", "relaxation of the lowest candidates by B3LYP-D4 in C-PCM water, in PySCF, 4 runs (29 atoms): 471 to 701 s each on 8 vCPUs (AMD EPYC, Intel Xeon).", "vibrations by B3LYP-D4 in C-PCM water, in PySCF, 9 runs (17 to 29 atoms): 150 to 1,009 s each on 16 vCPUs (AMD EPYC).", "def2-TZVPD single points in PySCF, in four functionals in SMD water, and in ωB97M-V also in C-PCM and a vacuum, 19 runs (4 to 29 atoms): 22 to 1,615 s each on 4 vCPUs (AMD EPYC, Intel Xeon).", "search by a learned potential (OrbMol-v2) plus a model of solvation, 3 runs (12 to 17 atoms): 131 to 329 s each on 16 vCPUs (AMD EPYC).", "relaxation of the lowest candidates by B3LYP-D4 in C-PCM water, in PySCF, 5 runs (4 to 17 atoms): 19 to 327 s each on 4 vCPUs (AMD EPYC).", "vibrations by B3LYP-D4 in C-PCM water, in PySCF, 4 runs (4 to 14 atoms): 13 to 335 s each on 4 vCPUs (AMD EPYC).", "search by a learned potential (OrbMol-v2) plus a model of solvation, 2 runs (4 to 7 atoms): 22 to 60 s each on 4 vCPUs (AMD EPYC)."]}